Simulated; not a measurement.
{"formula": "La3MoN5", "space_group": "I4/mcm", "property": "spin–orbit splittings at the band edges", "method": {"name": "r²SCAN with spin–orbit coupling", "program": "dft", "known_error": "In our tests on 11 semiconductors with no atom heavier than tellurium, r²SCAN's split-off energies were typically 5% under the measured ones (in Carrier and Wei, arXiv:cond-mat/0403409), while its gaps are usually too narrow, and its spin splittings have had only one test against measurement (Sakano et al., arXiv:1205.3005)."}, "notes": ["The bands, and so the gap, were made self-consistent with spin–orbit coupling, with no atom moved.", "The crystal has an inversion, which with time reversal keeps every level twofold, so no band's spins are split.", "Coordinates of k are in the reciprocal axes of the conventional cell."], "values": {"r²SCAN_gap_without_the_coupling_eV": 1.0, "r²SCAN_gap_with_the_coupling_eV": 0.97, "valence_top_at": "zone-boundary point k = (0, 0, 1)", "conduction_bottom_at": "near k = (0, 0, 0.42)", "valence_spin_splitting_meV": 0, "valence_spin_splitting_coefficient_α_eV_Å": 0, "conduction_spin_splitting_meV": 0, "conduction_spin_splitting_coefficient_α_eV_Å": 0}, "structure": {"cell": {"a": 6.937, "c": 11.738}, "sites": [["La", "4a", 0, 0, 0.25], ["La", "8h", 0.1783, 0.6783, 0], ["Mo", "4b", 0, 0.5, 0.25], ["N", "4c", 0, 0, 0], ["N", "16l", 0.149, 0.649, 0.3462]], "relaxed_in": "r²SCAN", "starting_structure": "a calculated one from the Open Quantum Materials Database"}, "ground_state": {"method": "r²SCAN", "program": "dft", "energy_above_hull_meV_per_atom": 12, "magnetic_order": "none"}, "notes_on_the_results": {"notes": ["Without the coupling, the valence edge at the zone-boundary point k = (0, 0, 1) has three levels within 251 meV. With it, the second pair of levels there lies 55 meV lower than the first, and the third 279 meV lower. The closest fit to one threefold level has a split-off energy of 73 meV. That doesn't count as a value, since unrelated levels can fit an energy so far under their spread by chance.", "Without the coupling, the conduction edge isn't a threefold level that lies clear of the other bands, so it gets no split-off energy.", "The remaining notes are on the crystal's structure and ground state.", "At its size, the gap in r²SCAN is typically 20 to 40% too narrow, by our tests, and can be under half the real one."]}, "run_times": {"this_property": ["r²SCAN+SOC single point with band energies (18 atoms, 75 k-points, with a search for the band edges over many further k-points): 29 s on 16 vCPUs (AMD EPYC)."]}}